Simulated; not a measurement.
{"formula": "TlCu2IBr2", "space_group": "P2_1/m", "property": "band gap under pressure", "method": {"name": "r²SCAN+rVV10, from cells of slightly less and more volume with the shape and atoms relaxed, at 0 K", "program": "dft", "known_error": "In our tests of r²SCAN on nine mostly stiff crystals without moments, the gap's dE/d ln V was on average 1.0 eV from the measured one and its dE/dP 7 meV per GPa, though a soft crystal's error per GPa can be many times that."}, "notes": ["The slopes leave out spin–orbit coupling, which can change them.", "The remaining notes are on the crystal's structure and ground state.", "r²SCAN binds monovalent Cu in halides too weakly against divalent Cu and the metal, by 0.3 to 0.5 eV for each Cu atom in our tests against measurement. So it makes the real CuCl, CuBr and CuI unstable, and halides with less Cu too stable.", "r²SCAN+rVV10 puts Cu's and Ag's filled d levels too high, so such a compound's gap is typically 1 to 2 eV too narrow, and can close.", "With spin–orbit coupling a gap in r²SCAN+rVV10 is usually too narrow, so it needn't be nearer the real one than the gap without."], "caution": "Some of these results are doubtful; see the notes after them.", "structure": {"cell": {"a": 7.751, "b": 5.333, "c": 8.281, "beta": 110.07}, "sites": [["Tl", "2e", 0.1695, 0.25, 0.3481], ["Cu", "4f", 0.3929, 0.5003, 0.8438], ["I", "2e", 0.7051, 0.25, 0.9226], ["Br", "2e", 0.1061, 0.25, 0.7132], ["Br", "2e", 0.6142, 0.25, 0.4103]], "relaxed_in": "r²SCAN+rVV10", "starting_structure": "a calculated one, made by putting other elements into a structure from the Materials Project or the Crystallography Open Database and relaxing it with the learned potential PET-OMat"}, "values": {"gap_slope_with_pressure_meV_per_GPa": -21.8, "gap_slope_with_log_volume_eV": 0.45, "least_direct_gap_slope_with_log_volume_eV": -0.02, "hydrostatic_bulk_modulus_GPa": 20.8}, "ground_state": {"method": "r²SCAN+rVV10", "program": "dft", "energy_above_hull_meV_per_atom": 5, "band_gap_eV": 2.22, "band_gap_with_spin_orbit_eV": 2.06, "magnetic_order": "none"}, "notes_on_the_results": {"notes": ["With 2% less and more volume (steps of 0.02 in ln V), and the shape and atoms relaxed, the pressure changes by +0.45 and −0.38 GPa, which is a bulk modulus of 20.8 GPa. Each 1% of volume changes a by 0.39%, b by 0.12% and c by 0.50%, and the angles too.", "The r²SCAN+rVV10 gap changes by −10 meV when squeezed and by +8 meV when stretched, so dE/d ln V is 0.45 eV and dE/dP is −21.8 meV per GPa.", "The least direct gap changes by −1 meV when squeezed and by −2 meV when stretched, so its dE/d ln V is −0.02 eV and its dE/dP is 0.9 meV per GPa. The two sides differ, so that slope is rough.", "A slope of under 1 eV in the volume is within the method's error, so even its sign is unsure."]}, "run_times": {"this_property": ["r²SCAN+rVV10 relaxation in a fixed cell, 9 runs (12 atoms, 120 k-points): from 5 s (1 step) to 31 s (5 steps) on 16 vCPUs, summing to 2.2 min.", "r²SCAN+rVV10 single point with band energies, 3 runs (12 atoms, bands at 49 k-points): from 6 s (36 k-points) to 10 s (32 k-points) on 16 vCPUs, summing to 22 s.", "Together these used 41 vCPU-minutes."]}}